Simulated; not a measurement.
{"formula": "MnIr6Zn", "space_group": "P4/mmm", "property": "relaxed structure and formation energy", "method": {"name": "r²SCAN", "program": "dft", "known_error": "On magnetic metals in our tests, it missed measured formation enthalpies by 0.08 eV per atom and volumes by 2% on average. Its competing phases and elements may have used any of our builds. Put on one zero, their energies agreed within 0.13 meV per atom in nine of ten, but about one magnetic run in fifty ended in another state."}, "notes": ["A learned potential took the relaxation's first steps, and DFT finished it. No distortion of lower symmetry was looked for, except any that an order of spins or orbitals brings, so the crystal may be unstable against one.", "The values with spin–orbit coupling rest on a further run, with no atom moved and the spins started along c. All the others leave it out.", "The hull is built from a list of measured and predicted phases of these elements, in the same method. Most of those were relaxed by a learned potential and then loosely by DFT, which in a few left the potential's cell as it was.", "In our tests the cohesive energies of 22 transition metals missed by 0.4 eV per atom on average, and a compound carries its elements' errors in proportion.", "The states at the Fermi level are averaged over about 0.1 eV.", "A label such as Ir1 counts that element's sites, in the structure's order.", "The formation energy is relative to antiferromagnetic δ-Mn (lower in r²SCAN than its usual form), fcc Ir and hcp Zn.", "Our list of phases has no other structure of this formula, so none was compared.", "r²SCAN can give a metal moments that are too large, or that the real one lacks, and can choose the wrong order."], "structure": {"cell": {"a": 3.836, "c": 7.598}, "sites": [["Mn", "1a", 0, 0, 0], ["Ir", "1c", 0.5, 0.5, 0], ["Ir", "1d", 0.5, 0.5, 0.5], ["Ir", "4i", 0, 0.5, 0.246], ["Zn", "1b", 0, 0, 0.5]], "relaxed_in": "r²SCAN", "before_relaxation": {"source": "a calculated one from the Alexandria database", "space_group": "P4/mmm", "cell": {"a": 3.846, "c": 7.659}, "sites": [["Mn", "1a", 0, 0, 0], ["Ir", "1c", 0.5, 0.5, 0], ["Ir", "1d", 0.5, 0.5, 0.5], ["Ir", "4i", 0, 0.5, 0.2419], ["Zn", "1b", 0, 0, 0.5]]}}, "values": {"formation_energy_eV_per_atom": -0.095, "energy_above_hull_meV_per_atom": 101, "cohesive_energy_eV_per_atom": 6.03, "band_gap_eV": 0.0, "states_at_fermi_level_per_eV_per_atom": 1.03, "unenhanced_sommerfeld_coefficient_mJ_per_K2_per_mol_of_atoms": 2.42, "density_g_per_cm3": 18.91, "volume_Å3_per_atom": 13.98, "magnetic_order": "antiferromagnetic", "kind_of_order_is_decided_in_this_method": true, "net_moment_μB_per_formula_unit": 0.0, "formation_energy_with_spin_orbit_eV_per_atom": -0.101, "band_gap_with_spin_orbit_eV": 0.0, "states_at_fermi_level_with_spin_orbit_per_eV_per_atom": 1.0, "dimensions_of_bonding": 3, "is_polar": false, "nearest_neighbours_Å": {"Ir–Ir": 2.68, "Mn–Ir": 2.68, "Ir–Zn": 2.71}, "neighbours": {"Mn": "12 Ir (8 at 2.68 and 4 at 2.71 Å) [cuboctahedron]", "Ir1": "8 Ir at 2.68 Å and 4 Mn at 2.71 Å [cuboctahedron]", "Ir2": "4 Zn at 2.71 Å and 8 Ir at 2.72 Å [cuboctahedron]", "Ir3": "2 Mn at 2.68 Å, 8 Ir (2 at 2.68, 4 at 2.71 and 2 at 2.72 Å) and 2 Zn at 2.72 Å [cuboctahedron]", "Zn": "12 Ir (4 at 2.71 and 8 at 2.72 Å) [cuboctahedron]"}, "shortest_distances_of_other_pairs_Å": {"Mn–Zn": 3.8, "Mn–Mn": 3.84, "Zn–Zn": 3.84}, "lowest_mixture_of_other_formulas": [{"formula": "MnIr7", "space_group": "Fm-3m", "share_of_atoms": 0.667, "formation_energy_eV_per_atom": -0.144, "structure_is_from": "Alexandria"}, {"formula": "IrZn", "space_group": "C2/m", "share_of_atoms": 0.25, "formation_energy_eV_per_atom": -0.24, "structure_is_from": "OQMD"}, {"formula": "MnIr", "space_group": "P4/mmm", "share_of_atoms": 0.083, "formation_energy_eV_per_atom": -0.471, "structure_is_by_analogy": true}], "energy_above_that_mixture_meV_per_atom": 101}, "run_times": {"relaxation_and_ground_state": ["The learned potential PET-OMat, first guess at the structure, which DFT may not use (8 atoms): 12 s on 4 vCPUs (AMD EPYC).", "r²SCAN single point, 8 runs (spin-polarised): from 9 s (8 atoms, 72 k-points) to 41 s (16 atoms, 200 k-points, light settings) on 4 vCPUs (Intel Xeon), summing to 3.5 min.", "r²SCAN single point, 4 runs (16 atoms, spin-polarised): from 16 s (192 k-points, light settings) to 57 s (400 k-points) on 16 vCPUs (Intel Xeon), summing to 2.5 min.", "r²SCAN relaxation, 3 runs (spin-polarised): from 19 s (8 atoms, 384 k-points, 5 steps) to 27 s (16 atoms, 400 k-points, 4 steps) on 16 vCPUs, summing to 67 s.", "r²SCAN single point with band energies (16 atoms, 400 k-points, bands at 166 k-points, spin-polarised): 35 s on 16 vCPUs (AMD EPYC).", "r²SCAN single point with density of states (16 atoms, 108 k-points, 864-point k-mesh for the density of states, spin-polarised): 22 s on 16 vCPUs (AMD EPYC).", "r²SCAN+SOC single point with density of states (16 atoms, 108 k-points, 864-point k-mesh for the density of states): 2.7 min on 16 vCPUs (Intel Xeon).", "Together these used 2.2 vCPU-hours."]}}